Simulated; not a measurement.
{"material": "Cu(001) on WB(110) (α-MoB structure)", "family": "metal films on borides", "design": {"metal": "Cu(001)", "substrate": "WB(110)"}, "interface": "Cu(001) on WB(110) (α-MoB structure)", "metal_structure": "fcc", "model": "A clean film on a clean face, at 0 K. It is strained to a common cell with at least six of its atoms to a layer, and never to a smaller one or a multiple of that, even where the two lattices match, so it usually meets the face at many different sites. The work of adhesion is the work to part them, or twice the metal's surface energy if that is less. The contact angle follows from it by the Young–Dupré equation.", "method": "r²SCAN+rVV10 with PAW at 450 eV, in the DFT code. The learned potential PET-MAD searched for the face's reconstruction and the film's placing, and DFT relaxed the lowest that it found, with the ceramic's lower half held and the film's outer layers rigid. There is no dipole correction. Each material's crystal and surface energy, and an insulator's band edges, were calculated once beforehand, and aren't among this design's timed runs.", "check_against_measurements": {"summary": "The work of adhesion was compared with published wetting, mostly read at second hand (Samsonov 1973, Passerone 2006 and 2007, and others). Nearly all is of liquid drops, whose works were divided by 0.78, the median ratio of the liquids' measured tensions to the calculated surface energies. On 18 pairs, changes were 1.21 J/m² off, against 1.36 for predicting none. All 18 were calculated to wet fully, though 13 were measured at over 90°, perhaps on oxidised faces. Each value is then twice the metal's surface energy, whatever the substrate. With one disputed pair, Cu on TiB₂, the method is no better than predicting no change. The height is unchecked. Those pairs are all on TiB₂, ZrB₂ and HfB₂, so the other borides are unchecked, as are films of Sb, Bi and compounds.", "properties": {"work of adhesion": {"bar": "missed, with an error in a change of 1.21 J/m² where at most 0.45 was allowed, and 55% of signs right where 80% were needed", "least_change_taken_as_resolved": "1.3 J/m²"}}}, "known_limit": "The work to part is the strained film's, while the metal's surface energy is the unstrained one. The contact angle, the cap on the work of adhesion and any interface energy therefore mix the two, and may be biased where the strain changes the film's area by over 5%, as it does in this cell. The size of that bias wasn't calculated.", "work_of_adhesion_J_per_m2": 3.35, "work_to_part_J_per_m2": 3.35, "work_to_part_before_sides_relax_J_per_m2": 3.89, "work_to_part_by_PET_MAD_J_per_m2": 2.82, "given_back_as_sides_relax_J_per_m2": {"film": 0.36, "ceramic": 0.18}, "contact_angle_degrees": 49, "metal_surface_energy_J_per_m2": 2.02, "ceramic_surface_energy_mean_of_both_faces_J_per_m2": 2.87, "first_layer_above_highest_ceramic_atom_angstrom": 1.53, "first_layer_to_nearest_ceramic_atom": {"Cu–W": {"least_angstrom": 2.48, "mean_angstrom": 2.66, "film_atoms": 16, "film_atoms_near_the_least": 12, "near_means_within_angstrom": 0.35}, "Cu–B": {"least_angstrom": 1.99, "mean_angstrom": 2.24, "film_atoms": 16, "film_atoms_near_the_least": 12, "near_means_within_angstrom": 0.35}}, "in_the_top_angstrom_of_a_cell_of_the_bare_face": "4 B and 2 W", "area_angstrom2": 111.8, "film_principal_strains": [0.0666, 0.0331], "angle_as_laid_between_film_shortest_in_plane_bond_and_face_shortest_repeat_degrees": 37.4, "k_mesh": [3, 3, 1], "crystals": ["WB is indexed in I41/amd, with a = 3.124 Å, c = 16.869 Å, as DFT relaxed it. It started from the Crystallography Open Database's entry 9008954, which PET-MAD relaxed first."], "structure_relaxed_by_PET_MAD": {"cell_angstrom": [[-6.481, -8.547, 0.0], [9.838, -4.273, 0.0], [0.0, 0.0, 25.544]], "elements": ["W", "W", "W", "W", "W", "W", "B", "B", "B", "B", "B", "B", "W", "W", "W", "W", "W", "W", "B", "B", "B", "B", "B", "B", "W", "W", "W", "W", "W", "W", "B", "B", "B", "B", "B", "B", "W", "W", "W", "W", "W", "W", "B", "B", "B", "B", "B", "B", "W", "W", "W", "W", "W", "W", "B", "B", "B", "B", "B", "B", "W", "W", "W", "W", "W", "W", "B", "B", "B", "B", "B", "B", "W", "W", "W", "W", "W", "W", "B", "B", "B", "B", "B", "B", "W", "W", "W", "W", "W", "W", "B", "B", "B", "B", "B", "B", "Cu", "Cu", "Cu", "Cu", "Cu", "Cu", "Cu", "Cu", "Cu", "Cu", "Cu", "Cu", "Cu", "Cu", "Cu", "Cu", "Cu", "Cu", "Cu", "Cu", "Cu", "Cu", "Cu", "Cu", "Cu", "Cu", "Cu", "Cu", "Cu", "Cu", "Cu", "Cu", "Cu", "Cu", "Cu", "Cu", "Cu", "Cu", "Cu", "Cu", "Cu", "Cu", "Cu", "Cu", "Cu", "Cu", "Cu", "Cu", "Cu", "Cu", "Cu", "Cu", "Cu", "Cu", "Cu", "Cu", "Cu", "Cu", "Cu", "Cu", "Cu", "Cu", "Cu", "Cu"], "positions_angstrom": [[3.903, -11.533, 5.686], [2.784, -7.26, 5.686], [1.665, -2.986, 5.686], [0.576, -5.558, 5.686], [-0.543, -1.284, 5.686], [1.695, -9.831, 5.686], [0.489, -7.843, 5.5], [-0.63, -3.57, 5.5], [8.089, -3.57, 5.5], [3.99, -9.248, 5.501], [2.871, -4.975, 5.501], [-4.729, -9.248, 5.501], [-3.293, -7.702, 6.635], [5.425, -7.702, 6.635], [4.306, -3.428, 6.635], [-2.068, -5.117, 6.636], [6.651, -5.117, 6.636], [-0.948, -9.39, 6.636], [-1.029, -7.15, 6.113], [-2.148, -2.877, 6.113], [6.571, -2.877, 6.113], [5.512, -9.94, 6.105], [4.392, -5.667, 6.105], [-3.207, -9.94, 6.105], [3.342, -9.415, 7.755], [2.223, -5.141, 7.755], [1.104, -0.868, 7.755], [1.133, -7.679, 7.755], [0.014, -3.406, 7.755], [2.252, -11.952, 7.755], [-0.125, -5.741, 7.761], [8.594, -5.741, 7.761], [0.994, -10.014, 7.761], [-5.237, -7.08, 7.761], [3.482, -7.08, 7.761], [2.363, -2.806, 7.761], [-3.826, -5.568, 8.805], [4.893, -5.568, 8.805], [-2.707, -9.842, 8.805], [-1.536, -7.252, 8.805], [7.183, -7.252, 8.805], [6.064, -2.978, 8.805], [-1.43, -4.941, 8.805], [7.288, -4.941, 8.805], [-0.311, -9.214, 8.805], [-3.932, -7.879, 8.805], [4.787, -7.879, 8.805], [3.668, -3.606, 8.805], [3.931, -11.545, 9.965], [2.81, -7.258, 9.953], [1.7, -2.984, 9.974], [0.543, -5.548, 9.968], [-0.582, -1.288, 9.976], [1.665, -9.834, 9.953], [0.438, -7.862, 9.969], [-0.689, -3.595, 9.978], [8.048, -3.602, 9.991], [4.037, -9.228, 9.968], [2.908, -4.942, 9.991], [-4.672, -9.222, 9.973], [-3.245, -7.683, 10.975], [5.464, -7.693, 10.966], [4.341, -3.413, 11.002], [-2.118, -5.136, 10.978], [6.616, -5.133, 11.003], [-0.99, -9.399, 10.965], [-0.85, -7.061, 11.009], [-1.986, -2.804, 11.014], [0.274, -11.348, 11.002], [5.322, -10.032, 11.008], [4.198, -5.744, 11.004], [3.103, -1.468, 11.011], [3.374, -9.399, 12.145], [2.263, -5.117, 12.217], [1.152, -0.861, 12.153], [1.098, -7.692, 12.146], [-0.034, -3.412, 12.16], [2.205, -11.972, 12.215], [-0.042, -5.698, 12.374], [8.68, -5.702, 12.504], [1.048, -9.985, 12.28], [-5.322, -7.117, 12.358], [3.426, -7.102, 12.278], [2.26, -2.843, 12.532], [-3.798, -5.586, 13.099], [4.935, -5.579, 13.08], [-2.64, -9.77, 13.103], [-1.568, -7.238, 13.102], [7.108, -7.325, 13.105], [6.02, -2.962, 13.077], [-1.412, -4.955, 13.203], [7.232, -4.993, 13.307], [-0.302, -9.227, 13.133], [-3.957, -7.864, 13.194], [4.773, -7.865, 13.136], [3.712, -3.556, 13.308], [6.608, -11.905, 15.071], [5.376, -14.177, 14.869], [4.774, -16.577, 14.564], [3.858, -18.986, 14.504], [3.974, -10.988, 14.489], [3.028, -13.403, 14.53], [2.435, -15.791, 14.883], [1.21, -18.046, 15.078], [1.62, -9.778, 14.377], [0.915, -12.206, 15.039], [-0.115, -14.471, 15.182], [-1.209, -16.795, 15.042], [9.03, -13.153, 15.039], [7.928, -15.478, 15.17], [-2.933, -13.468, 15.04], [-3.62, -15.893, 14.373], [8.523, -11.257, 16.523], [7.272, -13.646, 16.634], [6.194, -16.036, 16.65], [5.275, -18.518, 16.547], [5.771, -10.153, 16.523], [4.774, -12.536, 16.566], [3.91, -14.976, 16.598], [3.046, -17.424, 16.572], [3.376, -9.088, 16.406], [2.547, -11.43, 16.544], [1.632, -13.912, 16.644], [0.548, -16.305, 16.638], [1.087, -8.041, 16.409], [0.092, -10.47, 16.575], [-1.011, -12.834, 16.671], [-2.112, -15.207, 16.58], [6.646, -11.902, 18.264], [5.641, -14.306, 18.264], [4.636, -16.71, 18.264], [3.63, -19.114, 18.264], [4.187, -10.834, 18.264], [3.181, -13.238, 18.264], [2.176, -15.642, 18.264], [1.171, -18.045, 18.264], [1.727, -9.766, 18.264], [0.722, -12.17, 18.264], [-0.283, -14.573, 18.264], [-1.289, -16.977, 18.264], [9.106, -12.971, 18.264], [8.1, -15.375, 18.264], [-2.743, -13.505, 18.264], [-3.748, -15.909, 18.264], [8.379, -11.235, 20.044], [7.373, -13.638, 20.044], [6.368, -16.042, 20.044], [5.363, -18.446, 20.044], [5.919, -10.166, 20.044], [4.914, -12.57, 20.044], [3.908, -14.974, 20.044], [2.903, -17.378, 20.044], [3.46, -9.098, 20.044], [2.454, -11.502, 20.044], [1.449, -13.906, 20.044], [0.444, -16.309, 20.044], [1.0, -8.03, 20.044], [-0.005, -10.434, 20.044], [-1.01, -12.837, 20.044], [-2.016, -15.241, 20.044]]}, "structure_relaxed_by_DFT": {"cell_angstrom": [[-6.481, -8.547, 0.0], [9.838, -4.273, 0.0], [0.0, 0.0, 25.544]], "elements": ["W", "W", "W", "W", "W", "W", "B", "B", "B", "B", "B", "B", "W", "W", "W", "W", "W", "W", "B", "B", "B", "B", "B", "B", "W", "W", "W", "W", "W", "W", "B", "B", "B", "B", "B", "B", "W", "W", "W", "W", "W", "W", "B", "B", "B", "B", "B", "B", "W", "W", "W", "W", "W", "W", "B", "B", "B", "B", "B", "B", "W", "W", "W", "W", "W", "W", "B", "B", "B", "B", "B", "B", "W", "W", "W", "W", "W", "W", "B", "B", "B", "B", "B", "B", "W", "W", "W", "W", "W", "W", "B", "B", "B", "B", "B", "B", "Cu", "Cu", "Cu", "Cu", "Cu", "Cu", "Cu", "Cu", "Cu", "Cu", "Cu", "Cu", "Cu", "Cu", "Cu", "Cu", "Cu", "Cu", "Cu", "Cu", "Cu", "Cu", "Cu", "Cu", "Cu", "Cu", "Cu", "Cu", "Cu", "Cu", "Cu", "Cu", "Cu", "Cu", "Cu", "Cu", "Cu", "Cu", "Cu", "Cu", "Cu", "Cu", "Cu", "Cu", "Cu", "Cu", "Cu", "Cu", "Cu", "Cu", "Cu", "Cu", "Cu", "Cu", "Cu", "Cu", "Cu", "Cu", "Cu", "Cu", "Cu", "Cu", "Cu", "Cu"], "positions_angstrom": [[3.903, -11.533, 5.686], [2.784, -7.26, 5.686], [1.665, -2.986, 5.686], [0.576, -5.558, 5.686], [-0.543, -1.284, 5.686], [1.695, -9.831, 5.686], [0.489, -7.843, 5.5], [-0.63, -3.57, 5.5], [8.089, -3.57, 5.5], [3.99, -9.248, 5.501], [2.871, -4.975, 5.501], [-4.729, -9.248, 5.501], [-3.293, -7.702, 6.635], [5.425, -7.702, 6.635], [4.306, -3.428, 6.635], [-2.068, -5.117, 6.636], [6.651, -5.117, 6.636], [-0.948, -9.39, 6.636], [-1.029, -7.15, 6.113], [-2.148, -2.877, 6.113], [6.571, -2.877, 6.113], [5.512, -9.94, 6.105], [4.392, -5.667, 6.105], [-3.207, -9.94, 6.105], [3.342, -9.415, 7.755], [2.223, -5.141, 7.755], [1.104, -0.868, 7.755], [1.133, -7.679, 7.755], [0.014, -3.406, 7.755], [2.252, -11.952, 7.755], [-0.125, -5.741, 7.761], [8.594, -5.741, 7.761], [0.994, -10.014, 7.761], [-5.237, -7.08, 7.761], [3.482, -7.08, 7.761], [2.363, -2.806, 7.761], [-3.826, -5.568, 8.805], [4.893, -5.568, 8.805], [-2.707, -9.842, 8.805], [-1.536, -7.252, 8.805], [7.183, -7.252, 8.805], [6.064, -2.978, 8.805], [-1.43, -4.941, 8.805], [7.288, -4.941, 8.805], [-0.311, -9.214, 8.805], [-3.932, -7.879, 8.805], [4.787, -7.879, 8.805], [3.668, -3.606, 8.805], [3.922, -11.55, 9.966], [2.802, -7.26, 9.95], [1.69, -2.986, 9.971], [0.554, -5.543, 9.968], [-0.571, -1.288, 9.971], [1.673, -9.833, 9.949], [0.446, -7.858, 9.96], [-0.683, -3.589, 9.972], [8.052, -3.6, 9.985], [4.029, -9.234, 9.96], [2.904, -4.946, 9.987], [-4.678, -9.231, 9.968], [-3.245, -7.684, 10.97], [5.459, -7.697, 10.958], [4.336, -3.416, 11.001], [-2.117, -5.135, 10.973], [6.62, -5.131, 11.0], [-0.984, -9.396, 10.957], [-0.863, -7.065, 10.982], [-2.008, -2.806, 10.987], [0.267, -11.347, 10.982], [5.338, -10.028, 10.98], [4.208, -5.746, 10.983], [3.129, -1.465, 10.982], [3.385, -9.388, 12.122], [2.265, -5.091, 12.189], [1.168, -0.844, 12.139], [1.09, -7.707, 12.122], [-0.046, -3.43, 12.147], [2.209, -12.001, 12.182], [-0.026, -5.705, 12.398], [8.724, -5.71, 12.569], [1.061, -9.997, 12.296], [-5.334, -7.115, 12.38], [3.414, -7.096, 12.297], [2.214, -2.84, 12.612], [-3.792, -5.578, 13.088], [4.935, -5.577, 13.059], [-2.644, -9.786, 13.086], [-1.574, -7.245, 13.089], [7.115, -7.31, 13.088], [6.02, -2.969, 13.059], [-1.415, -4.951, 13.188], [7.253, -4.982, 13.29], [-0.297, -9.228, 13.134], [-3.949, -7.868, 13.179], [4.771, -7.866, 13.136], [3.699, -3.567, 13.294], [6.597, -11.898, 15.046], [5.36, -14.204, 14.82], [4.736, -16.648, 14.622], [3.853, -19.084, 14.531], [3.979, -10.912, 14.5], [3.052, -13.338, 14.579], [2.442, -15.759, 14.844], [1.223, -18.046, 15.051], [1.623, -9.762, 14.405], [0.913, -12.208, 15.004], [-0.112, -14.457, 15.142], [-1.206, -16.795, 15.026], [9.03, -13.141, 15.025], [7.934, -15.479, 15.138], [-2.925, -13.455, 15.002], [-3.626, -15.906, 14.405], [8.516, -11.251, 16.489], [7.26, -13.65, 16.578], [6.206, -16.033, 16.614], [5.291, -18.507, 16.502], [5.781, -10.148, 16.485], [4.781, -12.542, 16.522], [3.91, -14.972, 16.556], [3.045, -17.412, 16.528], [3.373, -9.082, 16.382], [2.541, -11.43, 16.496], [1.62, -13.908, 16.611], [0.557, -16.293, 16.584], [1.094, -8.036, 16.378], [0.089, -10.468, 16.535], [-1.009, -12.832, 16.62], [-2.102, -15.198, 16.538], [6.649, -11.9, 18.195], [5.644, -14.304, 18.195], [4.638, -16.707, 18.195], [3.633, -19.111, 18.195], [4.189, -10.832, 18.195], [3.184, -13.235, 18.195], [2.179, -15.639, 18.195], [1.173, -18.043, 18.195], [1.73, -9.763, 18.195], [0.724, -12.167, 18.195], [-0.281, -14.571, 18.195], [-1.286, -16.974, 18.195], [9.108, -12.968, 18.195], [8.103, -15.372, 18.195], [-2.74, -13.502, 18.195], [-3.746, -15.906, 18.195], [8.381, -11.232, 19.976], [7.376, -13.636, 19.976], [6.371, -16.04, 19.976], [5.365, -18.443, 19.976], [5.922, -10.164, 19.976], [4.916, -12.568, 19.976], [3.911, -14.971, 19.976], [2.906, -17.375, 19.976], [3.462, -9.096, 19.976], [2.457, -11.499, 19.976], [1.452, -13.903, 19.976], [0.446, -16.307, 19.976], [1.003, -8.027, 19.976], [-0.002, -10.431, 19.976], [-1.008, -12.835, 19.976], [-2.013, -15.238, 19.976]]}, "run_times": ["search of a film's placings with PET-MAD (160 atoms): 169 s on 16 vCPUs (AMD EPYC).", "r²SCAN+rVV10 relaxation of a slab, 5 runs (64 to 160 atoms): 107 to 1,080 s each on 16 vCPUs (AMD EPYC, Intel Xeon)."]}